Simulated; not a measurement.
{"formula": "Ca2(C2O4)Cl2·2H2O", "space_group": "C2/m", "property": "Seebeck coefficient against doping and temperature", "of": {"carriers": "electrons"}, "method": {"name": "Boltzmann equation at a constant relaxation time, on HSE06's bands with spin–orbit coupling, as our own script fitted them to its levels and r²SCAN's", "program": "The DFT code and BoltzTraP2 26.3.1", "known_error": "In our only tests with gaps over 1 eV in r²SCAN, on three oxides and TiCoSb, whose gaps reach 2.2 eV, it fell short of all 14 measured coefficients, typically by a third."}, "notes": ["BoltzTraP2 interpolated the bands from 320 k-points that symmetry leaves distinct, and misses further points near the edges by about 2 meV.", "Each mass is that of one parabolic band with as many electrons and the same conductivity or Seebeck coefficient.", "While one sign of carrier conducts, the coefficient depends on how the relaxation time changes with energy, and not on its length. The second set of values has scattering in proportion to the density of states, which in doped crystals missed measurements by more, nearly always falling short, and sometimes had the wrong sign.", "The highest power factor is sought among the dopings of 10¹⁷ to 10²¹ per cm³ that give the coefficient the carriers' own sign, and leave the Fermi level within 0.5 eV of the gap.", "Doping only moves the Fermi level in the static crystal's bands, which is crude at 10²¹ per cm³. Phonon drag and polarons are left out, and whether the crystal can be so doped or so heated isn't calculated.", "The remaining notes are on the crystal's structure and ground state.", "The gap in r²SCAN is typically 20 to 30% too narrow, by our tests."], "caution": "Some of these results are doubtful; see the notes after them.", "values": {"net_doping_per_cm3": [1e+18, 1e+19, 1e+20, 1e+21], "seebeck_coefficient_microvolt_per_K": {"300 K": [-688, -490, -292, -103], "600 K": [-746, -547, -349, -151], "900 K": [-770, -571, -373, -172]}, "seebeck_coefficient_with_scattering_by_density_of_states_microvolt_per_K": {"300 K": [-658, -460, -264, -79], "600 K": [-719, -521, -322, -125], "900 K": [-751, -552, -354, -155]}, "seebeck_coefficient_by_axis_microvolt_per_K": {"best conducting": {"300 K": [-692, -494, -296, -106], "600 K": [-749, -551, -352, -154], "900 K": [-773, -574, -376, -174]}, "second": {"300 K": [-683, -485, -287, -97], "600 K": [-738, -540, -342, -143], "900 K": [-762, -564, -365, -164]}, "third": {"300 K": [-682, -483, -287, -121], "600 K": [-781, -583, -386, -200], "900 K": [-817, -618, -420, -223]}}, "conductivity_over_relaxation_time_1e18_per_ohm_m_s": {"300 K": [0.008, 0.08, 0.79, 7.1], "600 K": [0.0064, 0.064, 0.63, 5.7], "900 K": [0.005, 0.05, 0.49, 4.4]}, "conductivity_over_relaxation_time_by_axis_1e18_per_ohm_m_s": {"best conducting": {"300 K": [0.013, 0.13, 1.3, 12], "600 K": [0.011, 0.11, 1.1, 9.7], "900 K": [0.0086, 0.086, 0.85, 7.7]}, "second": {"300 K": [0.01, 0.1, 1.0, 8.9], "600 K": [0.0079, 0.079, 0.78, 6.8], "900 K": [0.006, 0.06, 0.59, 5.2]}, "third": {"300 K": [0.00053, 0.0053, 0.051, 0.44], "600 K": [0.00047, 0.0047, 0.047, 0.46], "900 K": [0.00045, 0.0045, 0.045, 0.44]}}, "fermi_level_above_the_conduction_band_bottom_eV": {"300 K": [-0.15, -0.09, -0.03, 0.06], "600 K": [-0.35, -0.23, -0.11, 0.03], "900 K": [-0.57, -0.39, -0.21, -0.01]}, "conductivity_mass_in_electron_masses": {"300 K": [3.5, 3.5, 3.5, 3.9], "600 K": [4.4, 4.4, 4.5, 5.0], "900 K": [5.6, 5.6, 5.7, 6.3]}, "seebeck_mass_in_electron_masses": {"300 K": [4.5, 4.5, 4.4, 3.7], "600 K": [3.5, 3.5, 3.5, 3.1], "900 K": [2.8, 2.8, 2.8, 2.5]}, "highest_power_factor_over_relaxation_time_1e10_W_per_m_K2_s": {"300 K": 9.5, "600 K": 14, "900 K": 13}, "doping_at_that_power_factor_per_cm3": {"300 K": 4e+20, "600 K": 7e+20, "900 K": 8e+20}, "seebeck_coefficient_at_that_power_factor_microvolt_per_K": {"300 K": -173, "600 K": -187, "900 K": -195}, "gap_of_these_bands_eV": 5.25}, "structure": {"cell": {"a": 9.779, "b": 7.346, "c": 6.931, "beta": 130.84}, "sites": [["Ca", "4i", 0.1364, 0, 0.8866], ["H", "8j", 0.0903, 0.2722, 0.5282], ["C", "4g", 0, 0.3942, 0], ["O", "4h", 0, 0.1895, 0.5], ["O", "8j", 0.1108, 0.3178, 0.9916], ["Cl", "4i", 0.2362, 0, 0.3784]], "relaxed_in": "r²SCAN", "starting_structure": "a measured one from the Crystallography Open Database"}, "ground_state": {"method": "r²SCAN", "program": "dft", "energy_above_hull_meV_per_atom": 2, "magnetic_order": "none"}, "notes_on_the_results": {"notes": ["The bands are r²SCAN's, corrected by a fit to HSE06's own levels at 66 k-points. Near the edges the fit misses a point that is left out of it by about 12 meV, on average.", "The bands have a gap of 5.25 eV, against a gap of 4.07 eV in r²SCAN with spin–orbit coupling.", "Within 0.3 eV of their bottom, the conduction bands have minima at Γ (one valley). Near the valence band's top the fit misses one of HSE06's own levels by 77 meV.", "The values without an axis are for grains of all orientations side by side. In so low a symmetry the axes are the conductivity's principal ones, which are found anew at each doping and temperature. It can conduct under 5% as well along the third as it does at best, so the coefficient there is of little use."]}, "run_times": {"this_property": ["r²SCAN+SOC single point with band energies, 5 runs (16 atoms, 45 k-points): from 12 s (bands at 63 k-points) to 40 s (bands at 160 k-points) on 16 vCPUs, summing to 1.9 min.", "Gaussian-process model of a hybrid's correction to the bands, 4 runs: 2 to 3 s each on 4 vCPUs (AMD EPYC), summing to 9 s.", "HSE06+SOC single point with band energies, 3 runs (16 atoms, 3×3×3 k-mesh, light settings): from 82 s (bands at 22 k-points) to 3.2 min (bands at 17 k-points) on 16 vCPUs (Intel Xeon), summing to 7.4 min.", "BoltzTraP2, band interpolation and Boltzmann transport (16 atoms, 9 bands, 320 irreducible k-points): 7 s on 4 vCPUs (AMD EPYC).", "BoltzTraP2, band interpolation and search for valleys (16 atoms, 9 bands, 320 irreducible k-points): 4 s on 4 vCPUs (AMD EPYC).", "Together these used 2.5 vCPU-hours."]}}